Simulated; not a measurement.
{"formula": "Pd2VAl", "space_group": "P4/mmm", "property": "magnetic ordering temperature, exchange couplings and magnons", "method": {"name": "r²SCAN linear response, with a classical Monte Carlo", "program": "The DFT code and UppASD 6.0.2"}, "notes": ["The spins are turned slightly, with all the electrons free to relax, and the energy is mapped on E = −Σ J e·e over pairs of unit vectors, so a positive J favours parallel spins.", "The Curie–Weiss temperature is much rougher than an ordering temperature, and can have the wrong sign where couplings compete.", "A coupling's neighbours are the number of such pairs that an atom of its first site has, on average.", "The remaining notes are on the crystal's structure and ground state.", "r²SCAN can give a metal moments that are too large, or that the real one lacks, and can choose the wrong order."], "caution": "Some of these results are doubtful; see the notes after them.", "structure": {"cell": {"a": 2.831, "c": 7.206}, "sites": [["Pd", "2g", 0, 0, 0.273], ["V", "1c", 0.5, 0.5, 0], ["Al", "1d", 0.5, 0.5, 0.5]], "relaxed_in": "r²SCAN", "starting_structure": "a calculated one from the Alexandria database"}, "values": {"neel_temperature_K": 539, "mean_field_temperature_K": 787, "curie_weiss_temperature_K": -905, "model_keeps_the_order": true, "magnon_bandwidth_meV": 215, "fastest_magnon_speed_km_per_s": 72, "slowest_magnon_speed_km_per_s": 60, "mean_spins_with_what_they_induce_μB": {"V": 2.38}, "chief_couplings": [{"pair": "V–V", "distance_Å": 2.83, "neighbours": 4, "spins": "opposed", "J_meV": -51.2}, {"pair": "V–V", "distance_Å": 4.0, "neighbours": 4, "spins": "parallel", "J_meV": -15.4}, {"pair": "V–V", "distance_Å": 5.66, "neighbours": 4, "spins": "parallel", "J_meV": 7.8}, {"pair": "V–V", "distance_Å": 7.21, "neighbours": 2, "spins": "parallel", "J_meV": -5.0}, {"pair": "V–V", "distance_Å": 7.74, "neighbours": 8, "spins": "opposed", "J_meV": -1.2}, {"pair": "V–V", "distance_Å": 9.16, "neighbours": 8, "spins": "parallel", "J_meV": 1.6}]}, "ground_state": {"method": "r²SCAN", "program": "dft", "energy_above_hull_meV_per_atom": 43, "magnetic_order": "antiferromagnetic"}, "notes_on_the_results": {"notes": ["In this calculation it is a metal.", "All of one atom's couplings add up to: V +204 meV. In such a sum each counts as positive where it favours this order. The model fades them out between 12 and 24 Å, and each sum is of the faded ones, though the chief couplings are given whole. In the model, parallel spins lie 219 meV per spin above this order, with the structure held.", "In the model this order is stable against every small turn, so no spiral, canting or other order lies lower.", "Couplings that oppose this order cancel 31% of those that favour it. The Monte Carlo's figure is sensitive to errors in that share.", "The magnons are from linear spin-wave theory without anisotropy. The higher magnons would be broadened by the electrons' spin flips.", "The response is on a k-mesh of 864 points, with a smearing of 0.1 eV.", "A metal's distant couplings converge slowly. In our test on 142 metals of up to 16 atoms, by the force theorem, a k-mesh 1.5 times as fine, with the couplings faded out by 36 Å, changed the mean-field temperature by a median 1%. It changed those stiffnesses and magnon speeds that we would give as values by a median 3%, and one in ten by over 14%, and it reversed the order's stability against small turns in 9 of the metals."]}, "run_times": {"this_property": ["r²SCAN single point (8 atoms, 128 k-points, spin-polarised, light settings): 11 s on 4 vCPUs (Intel Xeon).", "r²SCAN single point with exchange couplings (8 atoms, 864 k-points, spin-polarised): 4.6 min on 8 vCPUs (Intel Xeon).", "UppASD, classical Heisenberg Monte Carlo temperature scan with the model's ground state and spin waves (2 spins and 1,026 couplings per cell, supercells of some thousands of spins): 8.8 min on 2 vCPUs (AMD EPYC).", "Together these used 55 vCPU-minutes."]}}